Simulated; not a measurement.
{"formula": "Y3NbO7", "space_group": "C222_1", "property": "Seebeck coefficient against doping and temperature", "of": {"carriers": "holes"}, "method": {"name": "Boltzmann equation at a constant relaxation time, on HSE06's bands with spin–orbit coupling, as our own script fitted them to its levels and r²SCAN's", "program": "The DFT code and BoltzTraP2 26.3.1", "known_error": "In our only tests with gaps over 1 eV in r²SCAN, on three oxides and TiCoSb, whose gaps reach 2.2 eV, it fell short of all 14 measured coefficients, typically by a third."}, "notes": ["BoltzTraP2 interpolated the bands from 140 k-points that symmetry leaves distinct, and misses further points near the edges by about 1 meV.", "Each mass is that of one parabolic band with as many holes and the same conductivity or Seebeck coefficient.", "The values without an axis are for grains of all orientations side by side.", "While one sign of carrier conducts, the coefficient depends on how the relaxation time changes with energy, and not on its length. The second set of values has scattering in proportion to the density of states, which in doped crystals missed measurements by more, nearly always falling short, and sometimes had the wrong sign.", "Doping only moves the Fermi level in the static crystal's bands, which is crude at 10²¹ per cm³. Phonon drag and polarons are left out, and whether the crystal can be so doped or so heated isn't calculated.", "The remaining notes are on the crystal's structure and ground state.", "In a wide-gap oxide of Ti, V, Nb, Ta, Mo or W, the gap in r²SCAN is typically 0 to 15% below the measured edge of absorption, by our tests."], "caution": "Some of these results are doubtful; see the notes after them.", "values": {"net_doping_per_cm3": [1e+18, 1e+19, 1e+20, 1e+21], "seebeck_coefficient_microvolt_per_K": {"300 K": [584, 386, 198, 74], "600 K": [690, 493, 299, 135], "900 K": [756, 558, 361, 179]}, "seebeck_coefficient_with_scattering_by_density_of_states_microvolt_per_K": {"300 K": [528, 331, 146, -1], "600 K": [615, 417, 222, 46], "900 K": [675, 476, 279, 93]}, "seebeck_coefficient_by_axis_microvolt_per_K": {"a": {"300 K": [582, 384, 196, 70], "600 K": [686, 488, 294, 129], "900 K": [751, 552, 356, 174]}, "b": {"300 K": [594, 397, 210, 98], "600 K": [716, 518, 324, 158], "900 K": [777, 579, 382, 195]}, "c": {"300 K": [577, 380, 190, 49], "600 K": [670, 472, 277, 108], "900 K": [736, 538, 341, 161]}}, "conductivity_over_relaxation_time_1e18_per_ohm_m_s": {"300 K": [0.015, 0.15, 1.4, 11], "600 K": [0.012, 0.12, 1.1, 9.0], "900 K": [0.0084, 0.084, 0.82, 7.0]}, "conductivity_over_relaxation_time_by_axis_1e18_per_ohm_m_s": {"a": {"300 K": [0.025, 0.25, 2.4, 18], "600 K": [0.019, 0.19, 1.9, 14], "900 K": [0.014, 0.14, 1.3, 11]}, "b": {"300 K": [0.0099, 0.099, 0.99, 9.6], "600 K": [0.0091, 0.091, 0.91, 8.3], "900 K": [0.0074, 0.074, 0.73, 6.6]}, "c": {"300 K": [0.0093, 0.092, 0.89, 5.9], "600 K": [0.0066, 0.066, 0.63, 4.4], "900 K": [0.0043, 0.043, 0.42, 3.3]}}, "fermi_level_below_the_valence_band_top_eV": {"300 K": [-0.11, -0.05, 0.02, 0.15], "600 K": [-0.29, -0.17, -0.04, 0.11], "900 K": [-0.5, -0.32, -0.14, 0.06]}, "conductivity_mass_in_electron_masses": {"300 K": [1.9, 1.9, 2.0, 2.5], "600 K": [2.4, 2.4, 2.5, 3.1], "900 K": [3.3, 3.4, 3.4, 4.0]}, "seebeck_mass_in_electron_masses": {"300 K": [2.0, 2.0, 2.0, 2.6], "600 K": [2.3, 2.3, 2.3, 2.6], "900 K": [2.5, 2.5, 2.6, 2.7]}, "highest_power_factor_over_relaxation_time_1e10_W_per_m_K2_s": {"300 K": 6.2, "600 K": 17, "900 K": 22}, "doping_at_that_power_factor_per_cm3": {"300 K": 1e+21, "600 K": 8e+20, "900 K": 1e+21}, "seebeck_coefficient_at_that_power_factor_microvolt_per_K": {"300 K": 74, "600 K": 148, "900 K": 179}, "with_a_coefficient_of_at_least_100_microvolt_per_K": {"highest_power_factor_over_relaxation_time_1e10_W_per_m_K2_s": {"300 K": 6.2}, "doping_at_that_power_factor_per_cm3": {"300 K": 3e+20}, "seebeck_coefficient_at_that_power_factor_microvolt_per_K": {"300 K": 129}}, "gap_of_these_bands_eV": 4.41}, "structure": {"cell": {"a": 7.514, "b": 10.486, "c": 7.428}, "sites": [["Y", "4a", 0.0353, 0, 0], ["Y", "8c", 0.2322, 0.2681, 0.759], ["Nb", "4a", 0.5024, 0, 0], ["O", "4b", 0, 0.1289, 0.25], ["O", "4b", 0, 0.5691, 0.25], ["O", "4b", 0, 0.8604, 0.25], ["O", "8c", 0.1787, 0.372, 0.0447], ["O", "8c", 0.2057, 0.3769, 0.4767]], "relaxed_in": "r²SCAN", "starting_structure": "a calculated one from the Alexandria database"}, "ground_state": {"method": "r²SCAN", "program": "dft", "energy_above_hull_meV_per_atom": 7, "magnetic_order": "none"}, "notes_on_the_results": {"notes": ["The bands are r²SCAN's, corrected by a fit to HSE06's own levels at 38 k-points. Near the edges the fit misses a point that is left out of it by about 2 meV, on average.", "The bands have a gap of 4.41 eV, against a gap of 3.35 eV in r²SCAN with spin–orbit coupling.", "Within 0.3 eV of their top, the valence bands have maxima at the zone-boundary point k = (0, 1, 0) (one valley), at a point near k = (0.37, 0, 0) (2 valleys, 0.17 eV lower), at the zone-boundary point k = (0, 1, 0) (one valley, 0.18 eV lower), at the zone-boundary point k = (0, 1, 0.5) (one valley, in one spin–orbit branch, 0.18 eV lower) and further off at other points. Here k is in the reciprocal axes of the conventional cell. Valleys with a barrier of under 15 meV between them count as one. Where the coupling parts the spins, a valley that is named for a point may lie beside it.", "The highest power factor is sought among the dopings of 10¹⁷ to 10²¹ per cm³ that give the coefficient the carriers' own sign, and leave the Fermi level within 0.5 eV of the gap. At 300 and 900 K it is still rising at one of those limits. At 300 K its coefficient is under 100 μV/K in size, so the carriers' own conduction of heat would leave a poor thermoelectric."]}, "run_times": {"this_property": ["r²SCAN+SOC single point with band energies, 5 runs (22 atoms, 36 k-points): from 18 s (bands at 8 k-points) to 56 s (bands at 63 k-points) on 16 vCPUs (AMD EPYC), summing to 3.3 min.", "Gaussian-process model of a hybrid's correction to the bands, 3 runs: 2 to 3 s each on 4 vCPUs (AMD EPYC), summing to 7 s.", "HSE06+SOC single point with band energies, 5 runs (22 atoms, 3×3×3 k-mesh, bands at 6 k-points, light settings): 92 s to 1.9 min each on 32 vCPUs (AMD EPYC), summing to 8.7 min.", "BoltzTraP2, band interpolation and Boltzmann transport (22 atoms, 38 bands, 140 irreducible k-points): 10 s on 4 vCPUs (AMD EPYC).", "BoltzTraP2, band interpolation and search for valleys (22 atoms, 38 bands, 140 irreducible k-points): 3 s on 4 vCPUs (AMD EPYC).", "Together these used 5.5 vCPU-hours."]}}